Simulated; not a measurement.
{"formula": "K3NiPd2O6", "space_group": "C2/m", "property": "magnetic ground state among collinear orders", "method": {"name": "r²SCAN+U (U = 2.4 eV on Ni)", "program": "dft", "known_error": "On oxides and halides with a U in our tests, it told rightly whether a magnet has a net moment or is an antiferromagnet in 158 of 184, missed measured ordered moments by 0.3 μB on average, and gave an order to 10 of 11 that really have none. Its competing phases and elements may have used any of our builds. Put on one zero, their energies agreed within 0.13 meV per atom in nine of ten, but about one magnetic run in fifty ended in another state."}, "notes": ["The moments are spins alone, and a site's is that within a sphere whose radius is about 0.4 of its atom's shortest bond.", "A label such as O1 counts that element's sites, in the structure's order.", "In our tests on oxides of divalent Mn or Ni, the gap in r²SCAN with a U was mostly too narrow, by up to 1.8 eV."], "caution": "Some of these results are doubtful; see the notes after them.", "structure": {"cell": {"a": 5.437, "b": 9.739, "c": 6.077, "beta": 107.27}, "sites": [["K", "2a", 0, 0, 0], ["K", "4g", 0, 0.3358, 0], ["Ni", "2d", 0, 0.5, 0.5], ["Pd", "4h", 0, 0.1675, 0.5], ["O", "4i", 0.2187, 0, 0.6707], ["O", "8j", 0.2328, 0.3325, 0.6749]], "relaxed_in": "r²SCAN+U (U = 2.4 eV on Ni)", "starting_structure": "a calculated one from the Alexandria database"}, "values": {"magnetic_order": "ferromagnetic", "kind_of_order_is_decided_in_this_method": false, "net_moment_μB_per_formula_unit": 3.0, "magnetisation_T": 0.23, "site_moments_μB": {"Ni": 1.69, "Pd": 0.29, "O1": 0.13, "O2": 0.08}, "list_of_orders": [{"order": "spins opposed in none of the Ni–Ni pairs at 5.44 Å, none at 5.58 Å and all at 6.08 Å", "energy_meV_per_magnetic_atom": -0.9}, {"order": "parallel spins", "energy_meV_per_magnetic_atom": 0}, {"order": "spins opposed in none of the Ni–Ni pairs at 5.44 Å, all at 5.58 Å and all at 6.08 Å", "energy_meV_per_magnetic_atom": 8.5}, {"order": "spins opposed in none of the Ni–Ni pairs at 5.44 Å, all at 5.58 Å and none at 6.08 Å", "energy_meV_per_magnetic_atom": 9.7}, {"order": "spins opposed in all of the Ni–Ni pairs at 5.44 Å, half at 5.58 Å and all at 6.08 Å", "energy_meV_per_magnetic_atom": 109}]}, "ground_state": {"method": "r²SCAN+U", "program": "dft", "energy_above_hull_meV_per_atom": 57}, "notes_on_the_results": {"notes": ["By their coarse meshes of k-points, the list's energies can be several meV off.", "The magnetic order is undecided, since the lowest states are too close to rank with confidence. One of them has opposed spins and no net moment, and the values are for another.", "No state is clearly lower than this one, of those found from 16 collinear starts. The list's distances and energies, per Ni, are from rougher runs with fewer k-points, on the structure relaxed from parallel spins. With the full k-points, and relaxed only where that promised a gain, the best other state lies 0.7 meV per Ni lower. That is so slight that parallel spins are shown by convention. The list leaves out further states, from +15.7 up.", "The electrons with a U may settle in several states, and this is the lowest that a search found in this cell."]}}